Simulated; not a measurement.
{"formula": "Li3Tb2ErSe6", "space_group": "C2/m", "property": "relaxed structure and formation energy", "method": {"name": "r²SCAN", "program": "our DFT code", "known_error": "On compounds of trivalent lanthanides with 4f in the core in our tests, it missed measured volumes by 1.5% and five formation enthalpies by 0.1 eV per atom on average. Its competing phases and elements may have used any of our builds. Put on one zero, their energies agreed within 0.13 meV per atom in nine of ten, but about one magnetic run in fifty ended in another state."}, "notes": ["A learned potential took the relaxation's first steps, and DFT finished it. No distortion of lower symmetry was looked for, except any that an order of spins or orbitals brings, so the crystal may be unstable against one.", "The hull is built from a list of measured and predicted phases of these elements, in the same method. Most of those were relaxed by a learned potential and then loosely by DFT, which in a few left the potential's cell as it was.", "A label such as Li1 counts that element's sites, in the structure's order.", "The formation energy is relative to bcc Li, hcp Tb (taken without spin, though weak 5d moments would lower that metal by about 20 meV per atom in r²SCAN with 4f frozen), hcp Er (taken without spin, though weak 5d moments would lower that metal by about 20 meV per atom in r²SCAN with 4f frozen) and trigonal Se.", "Our list of phases has no other structure of this formula, so none was compared.", "Tb and Er are calculated as trivalent, with their 4f electrons held in the core, so those moments and levels are left out. Their PAW files are pslibrary's, regenerated with an added f projector that was set by agreement with VASP.", "Holding 4f in the core leaves false steps in formation energy from one lanthanide to the next. The energy above the hull mostly cancels these steps. A frozen 4f shell overstates the lanthanides' contraction. In our r²SCAN tests against measured cells, insulators' volumes were typically 2% too large with Pr or Nd and 1 to 2% too small with Dy to Tm, against 0.5% too large with Y, La or Lu.", "The gap in r²SCAN is typically 20 to 30% too narrow, by our tests."], "values": {"formation_energy_eV_per_atom": -1.961, "energy_above_hull_meV_per_atom": 0, "band_gap_eV": 1.95, "gap_is_direct": false, "least_direct_gap_eV": 2.51, "density_g_per_cm3": 5.87, "volume_Å3_per_atom": 23.11, "magnetic_order_without_4f_moments": "none", "dimensions_of_bonding": 3, "is_polar": false, "nearest_neighbours_Å": {"Er–Se": 2.83, "Li–Se": 2.83, "Tb–Se": 2.86}, "neighbours": {"Li1": "6 Se (4 at 2.83 and 2 at 2.87 Å) [LiSe₆ octahedron]", "Li2": "6 Se (4 at 2.83 and 2 at 2.87 Å) [LiSe₆ octahedron]", "Tb": "6 Se at 2.86 Å [TbSe₆ octahedron]", "Er": "6 Se at 2.83 Å [ErSe₆ octahedron]", "Se1": "3 Li (2 at 2.83 and 1 at 2.87 Å), 1 Er at 2.83 Å and 2 Tb at 2.86 Å", "Se2": "3 Li (2 at 2.83 and 1 at 2.87 Å), 1 Er at 2.83 Å and 2 Tb at 2.86 Å"}, "shortest_distances_of_other_pairs_Å": {"Li–Er": 4.0}, "lowest_mixture_of_other_formulas": [{"formula": "LiTbSe2", "space_group": "R-3m", "share_of_atoms": 0.667, "formation_energy_eV_per_atom": -1.961, "structure_is_from": "the Materials Project"}, {"formula": "LiErSe2", "space_group": "R-3m", "share_of_atoms": 0.333, "formation_energy_eV_per_atom": -1.961, "structure_is_from": "the Materials Project"}], "energy_above_that_mixture_meV_per_atom": 0}, "structure": {"cell": {"a": 7.024, "b": 12.165, "c": 6.899, "beta": 109.83}, "sites": [["Li", "2a", 0, 0, 0], ["Li", "4g", 0, 0.3342, 0], ["Tb", "4h", 0, 0.1667, 0.5], ["Er", "2d", 0, 0.5, 0.5], ["Se", "4i", 0.2537, 0, 0.7508], ["Se", "8j", 0.2488, 0.335, 0.7515]], "relaxed_in": "r²SCAN", "before_relaxation": {"source": "a calculated one from the Alexandria database", "space_group": "C2/m", "cell": {"a": 7.051, "b": 12.213, "c": 6.91, "beta": 109.9}, "sites": [["Li", "2a", 0, 0, 0], ["Li", "4g", 0, 0.3338, 0], ["Tb", "4h", 0, 0.1667, 0.5], ["Er", "2d", 0, 0.5, 0.5], ["Se", "4i", 0.2541, 0, 0.7528], ["Se", "8j", 0.2496, 0.3349, 0.7534]]}}, "notes_on_the_results": {"notes": ["Through its 6 Se, each Li shares edges with 6 Li, 4 Tb and 2 Er, and corners with 4 Tb and 2 Er. Through its 6 Se, Tb shares edges with 6 Li, 3 Tb and 3 Er, and corners with 6 Li. Through its 6 Se, Er shares edges with 6 Li and 6 Tb, and corners with 6 Li.", "No moments survive from a start with parallel spins.", "The band gap is indirect, from a point near k = (0.11, 0.15, −0.03) to the zone-boundary point k = (0, 1, 0). The least direct gap lies at the zone-boundary point k = (0.5, 0.5, −0.5). Here k is in the reciprocal axes of the conventional cell."]}, "run_times": {"relaxation_and_ground_state": ["The learned potential PET-OMat, first guess at the structure, which DFT may not use (12 atoms): 8 s on 4 vCPUs (Intel Xeon).", "Our DFT code, r²SCAN single point, 2 runs (12 atoms): 38 s (135 k-points) and 66 s (36 k-points, spin-polarised) on 4 vCPUs (Intel Xeon).", "Our DFT code, r²SCAN relaxation (12 atoms, 36 k-points, 5 steps): 30 s on 4 vCPUs (Intel Xeon).", "Our DFT code, r²SCAN single point with band energies (12 atoms, 36 k-points, bands at 65 k-points): 13 s on 16 vCPUs (Intel Xeon).", "Our DFT code, r²SCAN single point with band energies, 3 runs (12 atoms, 36 k-points): from 17 s (bands at 32 k-points) to 35 s (bands at 30 k-points) on 4 vCPUs (Intel Xeon), summing to 76 s.", "Together these used 18 vCPU-minutes."]}}